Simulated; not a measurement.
{"material": "VRh₃ on AlGaAs₂(110)", "family": "metallic compounds on III–V and II–VI semiconductors", "design": {"semiconductor": "AlGaAs2", "face": "(110)", "contact": "VRh3"}, "name": "VRh₃ on AlGaAs₂(110)", "semiconductor": "AlGaAs2", "semiconductor_face": "(110)", "contact": "VRh3", "contact_structure": "relaxed from COD 1523066", "contact_space_group": "Pm-3m", "spin": "none, so any magnetic order is left out", "terminating_element": null, "segregated_element": null, "method": "Periodic cells of alternating semiconductor and contact, each with two interfaces and its own orientation of the contact, which takes the strain. The learned potential PET-MAD chose each cell's endings and arrangement. Our DFT code then relaxed all but the semiconductor's middle in r²SCAN (PAW, 480 eV). A barrier joins r²SCAN's Fermi level to the bulk's HSE06 band edges through the electrostatic potential in that middle, with spin–orbit coupling in the valence edge. It and the interface energy are means of the cell's two interfaces. The interface energy is against the bulk semiconductor and the strained contact, whose strain energy is the learned potential's, at the chemical potentials given, which are in the middle of any range that is left free, and against the pure element for any added atoms. That with no reservoir has each cell at the potentials that favour it least, of those that the two crystals allow with the difference between the two mixed elements held as given. A relaxation has settled once its forces are under 0.12 eV/Å and the next step promises under 0.03 eV, or once they are under 0.35 eV/Å and two steps have gained under 0.03 eV.", "check_against_measurements": {"summary": "This method failed its comparison with measurements on such contacts. Against 47 published barriers of cleanly laid contacts on III–V crystals, nearly all pure metals and two on an antimony-covered face, it was 0.30 eV off (root mean square), and 0.19 eV too low on average. The difference between two contacts on one crystal was 0.22 eV off, which is worse than the 0.17 eV of predicting none, though the difference between two semiconductors under one metal did beat that. These compounds, the ordered alloys and interface energies are unchecked. So these values are this method's, and aren't known to be a real contact's.", "properties": {}}, "notes": ["arsenic's chemical potential is against its layers as r²SCAN relaxed them, which lie much further apart than in grey arsenic", "every interface is clean and at 0 K; the search lets the outer 3 to 4 Å of each crystal mix, which for a reactive metal can take up most or all of the contact, as that may be only 11 Å thick", "the search is short and can miss the lowest arrangement, and the barriers have no image lowering or band bending", "the k-mesh is shifted to leave out the zone's centre, so states at a band's very edge aren't sampled; a negative barrier means that the Fermi level lies in the band, and its size is rough", "VASP supplied the band edges' small steps from the k-mesh to the true extrema, and the spin–orbit shift", "the two mixed elements' chemical potentials differ as the energies of formation of AlAs and GaAs do, or as nearly as the contact allows", "AlGaAs₂ is an ordered crystal, which stands for the alloy with equal parts", "a parent compound's calculated gap is 0.2 to 0.4 eV too narrow, so this crystal's is probably narrower than the real alloy's"], "electron_barrier_eV": 0.78, "hole_barrier_eV": 0.96, "hse06_band_gap_eV": 1.74, "interface_energy_J_per_m2": 0.31, "interface_energy_with_no_reservoir_J_per_m2": 0.7, "values_are": "means over the cells", "cells_without_a_result": 0, "barrier_standard_error_eV": 0.1, "barrier_standard_error_is": "from the 0.14 eV by which such a contact's cells usually scatter", "chemical_potentials_against_the_elements_eV": {"Al": -0.79, "Ga": -0.45, "As": -0.45, "V": -0.83, "Rh": -0.28}, "cells": [{"contact_face": "(100)", "contact_strains_percent": [6.4, 0.1], "area_angstrom2": 91.0, "formula": "Al28As53Ga26Rh67V18", "electron_barrier_eV": 0.8, "hole_barrier_eV": 0.94, "interface_energy_J_per_m2": 0.25, "rough_electron_barriers_at_the_semiconductors_upper_and_lower_faces_from_the_field_in_its_middle_eV": [0.95, 0.66], "k_mesh": [4, 2, 1], "largest_force_eV_per_angstrom": 0.109, "relaxation_settled": true, "thickest_mixed_layer_angstrom": 0.5, "contact_atoms": 85, "contact_atoms_over_3.6_angstrom_from_the_semiconductors": 41, "structure_from_the_learned_potential": {"lattice_angstrom": [[8.029, 0.0, 0.0], [0.0, 11.333, 0.0], [3.659, -3.07, 39.056]], "species": ["Rh", "Rh", "Rh", "Rh", "V", "Rh", "V", "Rh", "V", "V", "V", "V", "Rh", "Rh", "Rh", "Rh", "Rh", "Rh", "Rh", "Rh", "Rh", "Rh", "Rh", "Rh", "Al", "As", "As", "As", "Al", "Al", "Al", "As", "As", "Rh", "As", "As", "As", "As", "Ga", "Ga", "Ga", "Ga", "Al", "Al", "Al", "Al", "As", "As", "As", "As", "Ga", "As", "Ga", "As", "Ga", "As", "Ga", "As", "Al", "Al", "Al", "Al", "As", "As", "As", "As", "Ga", "As", "Ga", "As", "Ga", "As", "Ga", "As", "Al", "Al", "Al", "Al", "As", "As", "As", "As", "Ga", "As", "Ga", "As", "Ga", "As", "Ga", "As", "Al", "Al", "Al", "Al", "As", "As", "As", "As", "Ga", "As", "Ga", "As", "Ga", "As", "Ga", "As", "As", "As", "Al", "Al", "As", "As", "Al", "Al", "Ga", "Ga", "Ga", "Ga", "As", "As", "As", "As", "As", "As", "Al", "Al", "Al", "Al", "Ga", "Ga", "As", "As", "Rh", "Rh", "Rh", "Rh", "Rh", "Rh", "Rh", "Rh", "Rh", "Rh", "Rh", "Rh", "V", "V", "V", "V", "Rh", "Rh", "Rh", "Rh", "V", "V", "Rh", "Rh", "Rh", "Rh", "Rh", "Rh", "Rh", "Rh", "Rh", "Rh", "Rh", "Rh", "Rh", "Rh", "V", "V", "V", "V", "V", "V", "Rh", "Rh", "Rh", "Rh", "Rh", "Rh", "Rh", "Rh", "Rh", "Rh", "Rh", "Rh", "Rh", "Rh", "Rh", "Rh", "Rh", "Rh"], "cartesian_positions_angstrom": [[0.348, 1.901, -15.869], [4.419, 2.073, -15.865], [4.338, 9.349, -15.799], [0.358, 9.431, -15.806], [6.489, 11.36, -15.825], [0.291, 5.863, -15.759], [2.452, 3.852, -15.81], [4.404, 5.737, -15.76], [2.236, 11.395, -15.792], [6.353, 7.622, -15.757], [6.296, 3.84, -15.75], [2.348, 7.622, -15.739], [2.394, 1.972, -14.187], [4.365, 11.396, -14.216], [6.398, 1.902, -14.084], [0.366, 11.396, -14.026], [0.331, 3.824, -14.056], [6.354, 9.557, -13.979], [2.344, 5.698, -13.962], [2.355, 9.547, -13.959], [4.428, 3.76, -13.837], [4.334, 7.625, -13.765], [6.36, 5.717, -13.776], [0.32, 7.671, -13.726], [0.603, 1.976, -12.468], [0.443, 5.588, -12.432], [4.19, 5.598, -12.386], [4.359, 9.768, -12.391], [4.372, 1.72, -12.382], [2.315, 7.744, -12.29], [6.315, 7.727, -12.279], [0.242, 9.786, -12.28], [6.426, 3.598, -12.308], [2.502, 11.544, -11.958], [1.525, 1.649, -10.201], [5.809, 1.324, -10.17], [6.209, 7.176, -9.919], [2.185, 7.209, -9.916], [7.852, 11.237, -10.047], [3.893, 11.188, -10.039], [0.192, 5.776, -9.909], [4.183, 5.809, -9.875], [6.016, 2.725, -8.121], [1.998, 2.815, -8.063], [6.042, 8.557, -7.952], [2.008, 8.562, -7.944], [4.047, 4.187, -8.066], [8.019, 4.199, -8.06], [8.027, 9.925, -8.006], [3.999, 9.905, -7.99], [8.029, 0.0, -6.022], [6.022, 7.089, -6.022], [8.029, 5.667, -6.022], [6.022, 1.422, -6.022], [4.015, 0.0, -6.022], [2.007, 7.089, -6.022], [4.015, 5.667, -6.022], [2.007, 1.422, -6.022], [6.022, 8.5, -4.015], [6.022, 2.833, -4.015], [2.007, 8.5, -4.015], [2.007, 2.833, -4.015], [8.029, 9.911, -4.015], [8.029, 4.245, -4.015], [4.015, 9.911, -4.015], [4.015, 4.245, -4.015], [8.029, 0.0, -2.007], [6.022, 7.089, -2.007], [8.029, 5.667, -2.007], [6.022, 1.422, -2.007], [4.015, 0.0, -2.007], [2.007, 7.089, -2.007], [4.015, 5.667, -2.007], [2.007, 1.422, -2.007], [6.022, 8.5, 0.0], [6.022, 2.833, 0.0], [2.007, 8.5, 0.0], [2.007, 2.833, 0.0], [8.029, 9.911, 0.0], [8.029, 4.245, 0.0], [4.015, 9.911, 0.0], [4.015, 4.245, 0.0], [8.029, 0.0, 2.007], [6.022, 7.089, 2.007], [8.029, 5.667, 2.007], [6.022, 1.422, 2.007], [4.015, 0.0, 2.007], [2.007, 7.089, 2.007], [4.015, 5.667, 2.007], [2.007, 1.422, 2.007], [6.022, 8.5, 4.015], [6.022, 2.833, 4.015], [2.007, 8.5, 4.015], [2.007, 2.833, 4.015], [8.029, 9.911, 4.015], [8.029, 4.245, 4.015], [4.015, 9.911, 4.015], [4.015, 4.245, 4.015], [8.029, 0.0, 6.022], [6.022, 7.089, 6.022], [8.029, 5.667, 6.022], [6.022, 1.422, 6.022], [4.015, 0.0, 6.022], [2.007, 7.089, 6.022], [4.015, 5.667, 6.022], [2.007, 1.422, 6.022], [4.009, 9.846, 7.916], [-0.005, 9.846, 7.913], [6.017, 8.522, 7.946], [2.001, 8.522, 7.947], [4.012, 4.274, 8.14], [-0.002, 4.276, 8.144], [2.003, 2.843, 8.083], [6.02, 2.843, 8.083], [0.0, 11.161, 9.909], [4.015, 11.163, 9.911], [4.017, 5.846, 10.06], [0.003, 5.836, 10.081], [6.029, 7.286, 9.977], [2.008, 7.287, 9.978], [6.024, 1.223, 10.021], [2.007, 1.222, 10.02], [-0.004, 10.224, 12.324], [4.01, 10.221, 12.33], [6.022, 8.055, 12.336], [2.0, 8.054, 12.339], [2.007, 1.07, 12.44], [6.018, 1.07, 12.442], [4.01, 6.018, 12.506], [-0.005, 5.994, 12.534], [4.012, 2.972, 12.61], [-0.004, 2.999, 12.626], [6.017, 10.222, 13.821], [-0.004, 8.269, 13.798], [4.009, 8.264, 13.806], [2.004, 10.223, 13.821], [-0.005, 0.803, 13.914], [4.011, 0.801, 13.927], [2.001, 2.727, 14.212], [2.004, 6.382, 14.205], [6.017, 6.385, 14.203], [6.021, 2.728, 14.217], [4.012, 4.548, 14.427], [-0.003, 4.543, 14.488], [2.016, 8.349, 15.796], [5.996, 8.349, 15.812], [1.981, 0.734, 15.87], [6.034, 0.73, 15.857], [8.029, 10.176, 15.823], [4.013, 10.163, 15.821], [-0.007, 6.668, 15.932], [4.012, 6.635, 15.95], [2.034, 4.574, 16.012], [5.985, 4.582, 16.011], [0.001, 2.46, 15.98], [4.007, 2.497, 15.97], [4.014, 4.544, 17.714], [4.008, 0.699, 17.749], [4.026, 8.378, 17.827], [-0.006, 4.566, 17.677], [0.012, 0.691, 17.796], [-0.003, 8.372, 17.804], [2.005, 6.495, 17.752], [2.007, 2.608, 17.773], [2.011, 10.192, 17.737], [6.022, 6.488, 17.761], [6.019, 2.595, 17.758], [6.025, 10.21, 17.734], [1.988, 4.552, 19.565], [2.064, 0.75, 19.581], [1.928, 8.332, 19.606], [6.018, 4.537, 19.565], [5.957, 0.769, 19.606], [6.082, 8.337, 19.6], [4.004, 6.408, 19.563], [4.023, 2.634, 19.574], [4.025, 10.252, 19.625], [0.002, 6.432, 19.584], [-0.016, 2.686, 19.547], [-0.001, 10.182, 19.629], [4.006, 4.54, 21.375], [4.023, 0.819, 21.486], [4.02, 8.285, 21.377], [0.012, 4.517, 21.393], [-0.007, 0.825, 21.367], [0.003, 8.294, 21.49], [2.002, 6.394, 21.417], [2.005, 2.676, 21.4], [2.017, 10.235, 21.41], [6.018, 6.391, 21.396], [6.018, 2.697, 21.432], [6.032, 10.218, 21.429]]}, "structure_relaxed_in_r2scan": {"lattice_angstrom": [[8.029, 0.0, 0.0], [0.0, 11.333, 0.0], [3.624, -3.122, 39.075]], "species": ["Rh", "Rh", "Rh", "Rh", "V", "Rh", "V", "Rh", "V", "V", "V", "V", "Rh", "Rh", "Rh", "Rh", "Rh", "Rh", "Rh", "Rh", "Rh", "Rh", "Rh", "Rh", "Al", "As", "As", "As", "Al", "Al", "Al", "As", "As", "Rh", "As", "As", "As", "As", "Ga", "Ga", "Ga", "Ga", "Al", "Al", "Al", "Al", "As", "As", "As", "As", "Ga", "As", "Ga", "As", "Ga", "As", "Ga", "As", "Al", "Al", "Al", "Al", "As", "As", "As", "As", "Ga", "As", "Ga", "As", "Ga", "As", "Ga", "As", "Al", "Al", "Al", "Al", "As", "As", "As", "As", "Ga", "As", "Ga", "As", "Ga", "As", "Ga", "As", "Al", "Al", "Al", "Al", "As", "As", "As", "As", "Ga", "As", "Ga", "As", "Ga", "As", "Ga", "As", "As", "As", "Al", "Al", "As", "As", "Al", "Al", "Ga", "Ga", "Ga", "Ga", "As", "As", "As", "As", "As", "As", "Al", "Al", "Al", "Al", "Ga", "Ga", "As", "As", "Rh", "Rh", "Rh", "Rh", "Rh", "Rh", "Rh", "Rh", "Rh", "Rh", "Rh", "Rh", "V", "V", "V", "V", "Rh", "Rh", "Rh", "Rh", "V", "V", "Rh", "Rh", "Rh", "Rh", "Rh", "Rh", "Rh", "Rh", "Rh", "Rh", "Rh", "Rh", "Rh", "Rh", "V", "V", "V", "V", "V", "V", "Rh", "Rh", "Rh", "Rh", "Rh", "Rh", "Rh", "Rh", "Rh", "Rh", "Rh", "Rh", "Rh", "Rh", "Rh", "Rh", "Rh", "Rh"], "cartesian_positions_angstrom": [[0.407, 1.996, -15.894], [4.482, 2.056, -15.9], [4.399, 9.391, -15.821], [0.378, 9.403, -15.817], [6.43, 11.409, -15.812], [0.346, 5.86, -15.773], [2.413, 3.862, -15.8], [4.441, 5.777, -15.764], [2.377, 11.46, -15.813], [6.403, 7.659, -15.804], [6.391, 3.863, -15.786], [2.378, 7.628, -15.788], [2.445, 1.975, -14.182], [4.418, 11.412, -14.202], [6.446, 1.933, -14.097], [0.398, 11.422, -14.122], [0.368, 3.848, -14.035], [6.398, 9.565, -14.001], [2.378, 5.741, -13.973], [2.39, 9.591, -14.064], [4.466, 3.785, -13.898], [4.363, 7.658, -13.775], [6.392, 5.723, -13.832], [0.367, 7.696, -13.721], [0.653, 1.956, -12.508], [0.473, 5.606, -12.429], [4.227, 5.601, -12.411], [4.412, 9.795, -12.385], [4.409, 1.756, -12.406], [2.355, 7.836, -12.292], [6.352, 7.733, -12.297], [0.287, 9.882, -12.306], [6.458, 3.602, -12.29], [2.557, 11.52, -11.965], [1.51, 1.551, -10.196], [5.759, 1.345, -10.128], [6.235, 7.192, -9.927], [2.212, 7.218, -9.926], [7.78, 11.214, -10.045], [3.816, 11.256, -9.958], [0.213, 5.785, -9.93], [4.214, 5.815, -9.914], [6.012, 2.761, -8.111], [1.996, 2.797, -8.092], [6.025, 8.554, -7.958], [1.992, 8.556, -7.953], [4.03, 4.209, -8.077], [8.036, 4.216, -8.062], [8.006, 9.917, -7.99], [3.984, 9.896, -7.963], [8.029, 0.0, -6.022], [6.022, 7.089, -6.022], [8.029, 5.667, -6.022], [6.022, 1.422, -6.022], [4.015, 0.0, -6.022], [2.007, 7.089, -6.022], [4.015, 5.667, -6.022], [2.007, 1.422, -6.022], [6.022, 8.5, -4.015], [6.022, 2.833, -4.015], [2.007, 8.5, -4.015], [2.007, 2.833, -4.015], [8.029, 9.911, -4.015], [8.029, 4.245, -4.015], [4.015, 9.911, -4.015], [4.015, 4.245, -4.015], [8.029, 0.0, -2.007], [6.022, 7.089, -2.007], [8.029, 5.667, -2.007], [6.022, 1.422, -2.007], [4.015, 0.0, -2.007], [2.007, 7.089, -2.007], [4.015, 5.667, -2.007], [2.007, 1.422, -2.007], [6.022, 8.5, 0.0], [6.022, 2.833, 0.0], [2.007, 8.5, 0.0], [2.007, 2.833, 0.0], [8.029, 9.911, 0.0], [8.029, 4.245, 0.0], [4.015, 9.911, 0.0], [4.015, 4.245, 0.0], [8.029, 0.0, 2.007], [6.022, 7.089, 2.007], [8.029, 5.667, 2.007], [6.022, 1.422, 2.007], [4.015, 0.0, 2.007], [2.007, 7.089, 2.007], [4.015, 5.667, 2.007], [2.007, 1.422, 2.007], [6.022, 8.5, 4.015], [6.022, 2.833, 4.015], [2.007, 8.5, 4.015], [2.007, 2.833, 4.015], [8.029, 9.911, 4.015], [8.029, 4.245, 4.015], [4.015, 9.911, 4.015], [4.015, 4.245, 4.015], [8.029, 0.0, 6.022], [6.022, 7.089, 6.022], [8.029, 5.667, 6.022], [6.022, 1.422, 6.022], [4.015, 0.0, 6.022], [2.007, 7.089, 6.022], [4.015, 5.667, 6.022], [2.007, 1.422, 6.022], [4.014, 9.845, 7.898], [-0.001, 9.845, 7.896], [6.022, 8.528, 7.948], [2.006, 8.528, 7.948], [4.014, 4.286, 8.143], [-0.002, 4.286, 8.144], [2.006, 2.845, 8.098], [6.021, 2.844, 8.099], [-0.001, 11.132, 9.911], [4.014, 11.134, 9.912], [4.013, 5.859, 10.092], [-0.0, 5.854, 10.098], [6.022, 7.314, 9.976], [2.005, 7.316, 9.977], [6.022, 1.198, 10.01], [2.005, 1.198, 10.008], [0.001, 10.204, 12.326], [4.015, 10.204, 12.329], [6.022, 8.022, 12.344], [2.005, 8.022, 12.347], [2.007, 1.064, 12.435], [6.022, 1.069, 12.438], [4.012, 5.966, 12.531], [0.0, 5.954, 12.541], [4.012, 2.984, 12.596], [-0.005, 2.996, 12.61], [6.021, 10.198, 13.856], [-0.002, 8.26, 13.822], [4.014, 8.259, 13.829], [2.008, 10.198, 13.859], [-0.0, 0.783, 13.917], [4.013, 0.786, 13.92], [2.004, 2.698, 14.222], [2.005, 6.344, 14.189], [6.02, 6.344, 14.182], [6.021, 2.697, 14.234], [4.015, 4.499, 14.439], [-0.002, 4.502, 14.468], [2.01, 8.302, 15.837], [6.016, 8.306, 15.832], [2.011, 0.717, 15.883], [6.036, 0.706, 15.884], [8.027, 10.165, 15.804], [4.016, 10.169, 15.802], [-0.007, 6.628, 15.926], [4.016, 6.607, 15.928], [2.024, 4.548, 15.992], [6.008, 4.56, 15.994], [-0.002, 2.442, 15.976], [4.0, 2.46, 15.976], [4.012, 4.527, 17.697], [4.015, 0.67, 17.763], [4.008, 8.354, 17.782], [-0.001, 4.533, 17.671], [-0.0, 0.668, 17.772], [0.004, 8.348, 17.795], [2.003, 6.468, 17.751], [2.003, 2.572, 17.78], [2.009, 10.178, 17.741], [6.017, 6.476, 17.762], [6.017, 2.573, 17.767], [6.024, 10.174, 17.738], [1.999, 4.526, 19.566], [2.022, 0.73, 19.587], [2.013, 8.32, 19.597], [6.028, 4.521, 19.569], [6.024, 0.742, 19.594], [6.031, 8.313, 19.611], [3.997, 6.408, 19.562], [4.018, 2.627, 19.56], [4.033, 10.189, 19.626], [-0.006, 6.392, 19.57], [-0.018, 2.646, 19.552], [0.0, 10.179, 19.628], [4.005, 4.51, 21.38], [4.017, 0.803, 21.446], [4.022, 8.253, 21.438], [-0.006, 4.494, 21.401], [0.009, 0.802, 21.404], [-0.002, 8.26, 21.456], [1.997, 6.364, 21.403], [2.003, 2.648, 21.397], [2.029, 10.203, 21.394], [6.014, 6.374, 21.397], [6.015, 2.663, 21.419], [6.038, 10.205, 21.409]]}}, {"contact_face": "(100)", "contact_strains_percent": [6.2, 0.3], "area_angstrom2": 91.0, "formula": "Al30As52Ga25Rh85V24", "electron_barrier_eV": 0.75, "hole_barrier_eV": 0.99, "interface_energy_J_per_m2": 0.36, "rough_electron_barriers_at_the_semiconductors_upper_and_lower_faces_from_the_field_in_its_middle_eV": [0.64, 0.86], "k_mesh": [6, 2, 1], "largest_force_eV_per_angstrom": 0.094, "relaxation_settled": true, "thickest_mixed_layer_angstrom": 0.6, "contact_atoms": 109, "contact_atoms_over_3.6_angstrom_from_the_semiconductors": 66, "structure_from_the_learned_potential": {"lattice_angstrom": [[0.0, 5.667, 0.0], [-16.059, 0.0, 0.0], [2.964, -2.727, 42.444]], "species": ["Rh", "Rh", "V", "Rh", "Rh", "Rh", "Rh", "V", "V", "V", "V", "V", "Rh", "Rh", "Rh", "Rh", "Rh", "Rh", "Rh", "Rh", "Rh", "Rh", "Rh", "Rh", "Al", "As", "Al", "Al", "Al", "As", "Al", "As", "As", "Rh", "As", "As", "As", "As", "Ga", "Ga", "Ga", "Ga", "Al", "Al", "Al", "Al", "As", "As", "As", "As", "Ga", "As", "Ga", "As", "Ga", "As", "Ga", "As", "Al", "Al", "Al", "Al", "As", "As", "As", "As", "Ga", "As", "Ga", "As", "Ga", "As", "Ga", "As", "Al", "Al", "Al", "Al", "As", "As", "As", "As", "Ga", "As", "Ga", "As", "Ga", "As", "Ga", "As", "Al", "Al", "Al", "Al", "As", "As", "As", "As", "Ga", "As", "Ga", "As", "Ga", "As", "Ga", "As", "As", "As", "As", "As", "Al", "Al", "Al", "Al", "Ga", "Ga", "Ga", "As", "Ga", "As", "As", "As", "Ga", "As", "As", "As", "Al", "Al", "Al", "Al", "As", "Al", "Rh", "Rh", "Rh", "Rh", "Rh", "Rh", "Rh", "Rh", "Rh", "Rh", "Rh", "Rh", "V", "V", "V", "V", "Rh", "V", "Rh", "Rh", "V", "Rh", "Rh", "Rh", "Rh", "Rh", "Rh", "Rh", "Rh", "Rh", "Rh", "Rh", "Rh", "Rh", "Rh", "Rh", "V", "V", "V", "V", "V", "V", "Rh", "Rh", "Rh", "Rh", "Rh", "Rh", "Rh", "Rh", "Rh", "Rh", "Rh", "Rh", "Rh", "Rh", "Rh", "Rh", "Rh", "Rh", "V", "V", "V", "V", "V", "V", "Rh", "Rh", "Rh", "Rh", "Rh", "Rh", "Rh", "Rh", "Rh", "Rh", "Rh", "Rh", "Rh", "Rh", "Rh", "Rh", "Rh", "Rh"], "cartesian_positions_angstrom": [[-3.739, 4.499, -15.871], [-6.501, 1.943, -15.815], [-11.808, 4.591, -15.784], [-9.159, 4.521, -15.761], [-11.783, 1.658, -15.728], [-1.087, 1.888, -15.753], [-14.468, 4.515, -15.72], [-6.467, 4.485, -15.773], [-14.458, 1.845, -15.733], [-1.115, 4.458, -15.729], [-3.784, 1.951, -15.75], [-9.097, 1.888, -15.743], [-10.492, 3.105, -14.019], [-5.109, 0.396, -14.212], [-13.096, 3.16, -13.923], [-5.124, 3.256, -13.994], [-2.466, 0.366, -14.072], [-2.484, 3.238, -13.916], [-7.766, 0.398, -14.04], [-7.792, 3.197, -13.845], [-13.102, 5.932, -13.879], [-15.819, 0.369, -13.92], [-15.827, 3.173, -13.803], [-10.475, 5.824, -13.756], [-6.272, 1.742, -12.472], [-3.964, 4.754, -12.471], [-9.212, 1.808, -12.386], [-1.321, 1.777, -12.378], [-14.388, 1.768, -12.348], [-14.551, 4.592, -12.296], [-1.191, 4.647, -12.346], [-8.692, 4.719, -12.269], [-11.712, 4.342, -12.177], [-11.768, 1.836, -11.897], [-6.044, 1.332, -10.073], [-10.023, 1.583, -10.015], [-1.972, 1.46, -10.022], [-14.117, 1.363, -9.97], [-3.964, 5.669, -10.076], [-0.135, 5.434, -10.085], [-12.032, 5.695, -10.013], [-8.114, 5.646, -9.962], [-6.001, 2.801, -8.068], [-14.056, 2.84, -8.017], [-2.002, 2.84, -8.012], [-10.044, 2.89, -7.964], [-4.011, 4.232, -8.073], [-12.048, 4.254, -8.04], [-8.017, 4.209, -8.012], [-16.054, 4.21, -7.987], [-12.044, 0.0, -6.022], [-14.051, 1.422, -6.022], [-8.029, 0.0, -6.022], [-10.037, 1.422, -6.022], [-4.015, 0.0, -6.022], [-6.022, 1.422, -6.022], [0.0, 0.0, -6.022], [-2.007, 1.422, -6.022], [-14.051, 2.833, -4.015], [-10.037, 2.833, -4.015], [-6.022, 2.833, -4.015], [-2.007, 2.833, -4.015], [-12.044, 4.245, -4.015], [-8.029, 4.245, -4.015], [-4.015, 4.245, -4.015], [0.0, 4.245, -4.015], [-12.044, 0.0, -2.007], [-14.051, 1.422, -2.007], [-8.029, 0.0, -2.007], [-10.037, 1.422, -2.007], [-4.015, 0.0, -2.007], [-6.022, 1.422, -2.007], [0.0, 0.0, -2.007], [-2.007, 1.422, -2.007], [-14.051, 2.833, 0.0], [-10.037, 2.833, 0.0], [-6.022, 2.833, 0.0], [-2.007, 2.833, 0.0], [-12.044, 4.245, 0.0], [-8.029, 4.245, 0.0], [-4.015, 4.245, 0.0], [0.0, 4.245, 0.0], [-12.044, 0.0, 2.007], [-14.051, 1.422, 2.007], [-8.029, 0.0, 2.007], [-10.037, 1.422, 2.007], [-4.015, 0.0, 2.007], [-6.022, 1.422, 2.007], [0.0, 0.0, 2.007], [-2.007, 1.422, 2.007], [-14.051, 2.833, 4.015], [-10.037, 2.833, 4.015], [-6.022, 2.833, 4.015], [-2.007, 2.833, 4.015], [-12.044, 4.245, 4.015], [-8.029, 4.245, 4.015], [-4.015, 4.245, 4.015], [0.0, 4.245, 4.015], [-12.044, 0.0, 6.022], [-14.051, 1.422, 6.022], [-8.029, 0.0, 6.022], [-10.037, 1.422, 6.022], [-4.015, 0.0, 6.022], [-6.022, 1.422, 6.022], [0.0, 0.0, 6.022], [-2.007, 1.422, 6.022], [-0.011, 4.208, 7.972], [-12.042, 4.211, 8.012], [-8.023, 4.21, 8.039], [-4.01, 4.254, 8.08], [-10.034, 2.852, 7.999], [-2.018, 2.854, 7.994], [-14.075, 2.83, 8.011], [-5.988, 2.806, 8.072], [-0.158, 5.545, 9.974], [-12.064, 5.661, 9.951], [-8.087, 5.642, 10.003], [-14.143, 1.336, 9.937], [-3.9, 5.688, 10.092], [-1.973, 1.556, 10.04], [-6.011, 1.336, 10.088], [-10.058, 1.586, 10.109], [-0.947, 4.702, 12.206], [-11.491, 4.728, 12.272], [-8.451, 4.766, 12.371], [-14.311, 4.689, 12.314], [-14.262, 1.818, 12.316], [-1.117, 1.838, 12.369], [-11.43, 1.836, 12.352], [-8.735, 1.847, 12.407], [-3.739, 4.838, 12.502], [-5.942, 1.812, 12.491], [-10.124, 0.405, 13.867], [-12.853, 0.418, 13.87], [-12.848, 3.287, 13.74], [-15.581, 3.254, 13.806], [-15.572, 0.447, 13.959], [-7.435, 3.284, 13.904], [-10.125, 3.344, 13.787], [-2.199, 3.348, 13.918], [-7.442, 0.477, 14.102], [-2.191, 0.444, 14.088], [-4.817, 3.321, 14.027], [-4.816, 0.481, 14.253], [-3.478, 2.038, 15.769], [-8.813, 2.033, 15.736], [-14.205, 2.01, 15.733], [-0.845, 4.55, 15.753], [-11.492, 1.958, 15.7], [-6.157, 4.561, 15.817], [-14.188, 4.584, 15.712], [-0.827, 1.991, 15.773], [-11.521, 4.532, 15.793], [-8.845, 4.596, 15.79], [-6.188, 2.031, 15.867], [-3.444, 4.583, 15.901], [-2.126, 3.286, 17.759], [-15.517, 0.454, 17.476], [-7.523, 3.298, 17.741], [-4.825, 0.468, 17.535], [-12.852, 3.28, 17.622], [-10.192, 0.452, 17.488], [-4.825, 3.298, 17.762], [-2.131, 0.472, 17.554], [-10.192, 3.286, 17.659], [-7.523, 0.462, 17.533], [-15.512, 3.28, 17.657], [-12.853, 0.451, 17.456], [-3.483, 1.698, 19.425], [-0.783, 4.886, 19.41], [-8.858, 1.692, 19.41], [-6.159, 4.891, 19.411], [-14.195, 1.685, 19.392], [-11.516, 4.876, 19.385], [-3.481, 4.839, 19.432], [-0.757, 1.756, 19.418], [-8.883, 4.818, 19.412], [-6.175, 1.752, 19.427], [-14.183, 4.802, 19.388], [-11.527, 1.763, 19.386], [-2.14, 3.293, 21.12], [-15.515, 0.455, 21.328], [-7.518, 3.292, 21.125], [-4.829, 0.459, 21.329], [-12.851, 3.276, 21.128], [-10.19, 0.456, 21.309], [-4.831, 3.292, 21.133], [-2.139, 0.472, 21.322], [-10.19, 3.281, 21.14], [-7.515, 0.448, 21.311], [-15.518, 3.3, 21.144], [-12.849, 0.446, 21.29], [-3.48, 2.067, 23.039], [-0.805, 4.539, 23.04], [-8.838, 2.023, 23.03], [-6.18, 4.54, 23.028], [-14.168, 2.046, 23.052], [-11.525, 4.535, 23.042], [-3.485, 4.596, 23.028], [-0.803, 2.004, 23.037], [-8.857, 4.602, 23.044], [-6.193, 1.98, 23.026], [-14.151, 4.597, 23.038], [-11.522, 1.949, 23.047], [-2.154, 3.318, 24.935], [-15.511, 0.456, 24.725], [-7.509, 3.264, 24.897], [-4.847, 0.478, 24.731], [-12.843, 3.297, 24.954], [-10.179, 0.414, 24.84], [-4.843, 3.305, 24.914], [-2.154, 0.473, 24.722], [-10.181, 3.253, 24.919], [-7.515, 0.434, 24.801], [-15.513, 3.315, 24.916], [-12.842, 0.46, 24.801]]}, "structure_relaxed_in_r2scan": {"lattice_angstrom": [[0.0, 5.667, 0.0], [-16.059, 0.0, 0.0], [2.958, -2.732, 42.474]], "species": ["Rh", "Rh", "V", "Rh", "Rh", "Rh", "Rh", "V", "V", "V", "V", "V", "Rh", "Rh", "Rh", "Rh", "Rh", "Rh", "Rh", "Rh", "Rh", "Rh", "Rh", "Rh", "Al", "As", "Al", "Al", "Al", "As", "Al", "As", "As", "Rh", "As", "As", "As", "As", "Ga", "Ga", "Ga", "Ga", "Al", "Al", "Al", "Al", "As", "As", "As", "As", "Ga", "As", "Ga", "As", "Ga", "As", "Ga", "As", "Al", "Al", "Al", "Al", "As", "As", "As", "As", "Ga", "As", "Ga", "As", "Ga", "As", "Ga", "As", "Al", "Al", "Al", "Al", "As", "As", "As", "As", "Ga", "As", "Ga", "As", "Ga", "As", "Ga", "As", "Al", "Al", "Al", "Al", "As", "As", "As", "As", "Ga", "As", "Ga", "As", "Ga", "As", "Ga", "As", "As", "As", "As", "As", "Al", "Al", "Al", "Al", "Ga", "Ga", "Ga", "As", "Ga", "As", "As", "As", "Ga", "As", "As", "As", "Al", "Al", "Al", "Al", "As", "Al", "Rh", "Rh", "Rh", "Rh", "Rh", "Rh", "Rh", "Rh", "Rh", "Rh", "Rh", "Rh", "V", "V", "V", "V", "Rh", "V", "Rh", "Rh", "V", "Rh", "Rh", "Rh", "Rh", "Rh", "Rh", "Rh", "Rh", "Rh", "Rh", "Rh", "Rh", "Rh", "Rh", "Rh", "V", "V", "V", "V", "V", "V", "Rh", "Rh", "Rh", "Rh", "Rh", "Rh", "Rh", "Rh", "Rh", "Rh", "Rh", "Rh", "Rh", "Rh", "Rh", "Rh", "Rh", "Rh", "V", "V", "V", "V", "V", "V", "Rh", "Rh", "Rh", "Rh", "Rh", "Rh", "Rh", "Rh", "Rh", "Rh", "Rh", "Rh", "Rh", "Rh", "Rh", "Rh", "Rh", "Rh"], "cartesian_positions_angstrom": [[-3.751, 4.53, -15.87], [-6.483, 1.935, -15.796], [-11.797, 4.611, -15.86], [-9.157, 4.565, -15.762], [-11.759, 1.614, -15.728], [-1.093, 1.866, -15.742], [-14.457, 4.553, -15.741], [-6.429, 4.546, -15.767], [-14.459, 1.799, -15.743], [-1.116, 4.521, -15.736], [-3.793, 1.917, -15.705], [-9.089, 1.847, -15.734], [-10.492, 3.127, -14.065], [-5.095, 0.399, -14.156], [-13.089, 3.151, -14.001], [-5.111, 3.268, -14.002], [-2.462, 0.354, -14.049], [-2.471, 3.26, -13.939], [-7.745, 0.423, -14.018], [-7.787, 3.218, -13.857], [-13.065, 5.887, -13.87], [-15.807, 0.355, -13.916], [-15.814, 3.175, -13.85], [-10.447, 5.842, -13.698], [-6.255, 1.792, -12.468], [-3.954, 4.724, -12.441], [-9.239, 1.867, -12.395], [-1.325, 1.786, -12.41], [-14.369, 1.772, -12.399], [-14.542, 4.563, -12.315], [-1.176, 4.631, -12.319], [-8.639, 4.748, -12.262], [-11.735, 4.395, -12.2], [-11.795, 1.923, -11.858], [-6.072, 1.325, -10.061], [-10.03, 1.532, -10.01], [-1.988, 1.502, -10.024], [-14.124, 1.331, -9.999], [-3.967, 5.68, -10.08], [-0.224, 5.392, -10.069], [-12.039, 5.666, -10.011], [-8.121, 5.622, -9.933], [-6.001, 2.799, -8.074], [-14.058, 2.82, -8.051], [-2.009, 2.851, -8.014], [-10.055, 2.876, -7.984], [-4.017, 4.247, -8.061], [-12.058, 4.247, -8.017], [-8.022, 4.192, -7.984], [-16.055, 4.211, -7.962], [-12.044, 0.0, -6.022], [-14.051, 1.422, -6.022], [-8.029, 0.0, -6.022], [-10.037, 1.422, -6.022], [-4.015, 0.0, -6.022], [-6.022, 1.422, -6.022], [0.0, 0.0, -6.022], [-2.007, 1.422, -6.022], [-14.051, 2.833, -4.015], [-10.037, 2.833, -4.015], [-6.022, 2.833, -4.015], [-2.007, 2.833, -4.015], [-12.044, 4.245, -4.015], [-8.029, 4.245, -4.015], [-4.015, 4.245, -4.015], [0.0, 4.245, -4.015], [-12.044, 0.0, -2.007], [-14.051, 1.422, -2.007], [-8.029, 0.0, -2.007], [-10.037, 1.422, -2.007], [-4.015, 0.0, -2.007], [-6.022, 1.422, -2.007], [0.0, 0.0, -2.007], [-2.007, 1.422, -2.007], [-14.051, 2.833, 0.0], [-10.037, 2.833, 0.0], [-6.022, 2.833, 0.0], [-2.007, 2.833, 0.0], [-12.044, 4.245, 0.0], [-8.029, 4.245, 0.0], [-4.015, 4.245, 0.0], [0.0, 4.245, 0.0], [-12.044, 0.0, 2.007], [-14.051, 1.422, 2.007], [-8.029, 0.0, 2.007], [-10.037, 1.422, 2.007], [-4.015, 0.0, 2.007], [-6.022, 1.422, 2.007], [0.0, 0.0, 2.007], [-2.007, 1.422, 2.007], [-14.051, 2.833, 4.015], [-10.037, 2.833, 4.015], [-6.022, 2.833, 4.015], [-2.007, 2.833, 4.015], [-12.044, 4.245, 4.015], [-8.029, 4.245, 4.015], [-4.015, 4.245, 4.015], [0.0, 4.245, 4.015], [-12.044, 0.0, 6.022], [-14.051, 1.422, 6.022], [-8.029, 0.0, 6.022], [-10.037, 1.422, 6.022], [-4.015, 0.0, 6.022], [-6.022, 1.422, 6.022], [0.0, 0.0, 6.022], [-2.007, 1.422, 6.022], [-0.01, 4.204, 7.943], [-12.047, 4.205, 7.997], [-8.022, 4.204, 8.014], [-4.009, 4.264, 8.065], [-10.035, 2.845, 8.01], [-2.018, 2.854, 8.0], [-14.078, 2.816, 8.038], [-5.986, 2.806, 8.081], [-0.203, 5.508, 9.966], [-12.056, 5.655, 9.936], [-8.094, 5.625, 9.982], [-14.156, 1.304, 9.944], [-3.898, 5.693, 10.09], [-1.974, 1.574, 10.037], [-6.03, 1.331, 10.072], [-10.053, 1.565, 10.103], [-0.944, 4.696, 12.198], [-11.493, 4.744, 12.269], [-8.422, 4.776, 12.354], [-14.311, 4.68, 12.311], [-14.259, 1.832, 12.34], [-1.12, 1.854, 12.398], [-11.443, 1.858, 12.405], [-8.753, 1.872, 12.422], [-3.735, 4.808, 12.462], [-5.939, 1.846, 12.481], [-10.113, 0.417, 13.851], [-12.846, 0.423, 13.889], [-12.844, 3.315, 13.767], [-15.572, 3.27, 13.838], [-15.568, 0.44, 13.95], [-7.437, 3.297, 13.909], [-10.118, 3.379, 13.774], [-2.194, 3.362, 13.935], [-7.441, 0.492, 14.077], [-2.195, 0.436, 14.064], [-4.817, 3.33, 14.018], [-4.819, 0.47, 14.188], [-3.496, 1.99, 15.707], [-8.803, 1.996, 15.746], [-14.219, 1.965, 15.736], [-0.849, 4.595, 15.75], [-11.476, 1.961, 15.696], [-6.124, 4.598, 15.809], [-14.198, 4.609, 15.733], [-0.834, 1.973, 15.75], [-11.51, 4.582, 15.832], [-8.85, 4.618, 15.785], [-6.168, 2.017, 15.837], [-3.46, 4.608, 15.883], [-2.12, 3.293, 17.71], [-15.514, 0.458, 17.487], [-7.53, 3.277, 17.693], [-4.825, 0.468, 17.562], [-12.847, 3.279, 17.578], [-10.186, 0.466, 17.502], [-4.831, 3.309, 17.738], [-2.13, 0.472, 17.558], [-10.196, 3.294, 17.632], [-7.518, 0.46, 17.535], [-15.506, 3.262, 17.625], [-12.844, 0.461, 17.448], [-3.468, 1.727, 19.419], [-0.802, 4.853, 19.397], [-8.844, 1.719, 19.409], [-6.164, 4.862, 19.404], [-14.189, 1.717, 19.397], [-11.521, 4.852, 19.388], [-3.464, 4.819, 19.44], [-0.771, 1.772, 19.422], [-8.868, 4.799, 19.415], [-6.185, 1.77, 19.432], [-14.169, 4.786, 19.386], [-11.532, 1.784, 19.4], [-2.141, 3.284, 21.154], [-15.512, 0.453, 21.301], [-7.515, 3.294, 21.167], [-4.822, 0.461, 21.303], [-12.844, 3.282, 21.164], [-10.192, 0.45, 21.291], [-4.833, 3.294, 21.15], [-2.134, 0.473, 21.318], [-10.181, 3.273, 21.165], [-7.512, 0.45, 21.308], [-15.513, 3.297, 21.155], [-12.85, 0.444, 21.285], [-3.49, 2.038, 23.072], [-0.791, 4.571, 23.057], [-8.84, 1.983, 23.054], [-6.16, 4.578, 23.048], [-14.184, 2.016, 23.083], [-11.524, 4.572, 23.061], [-3.49, 4.617, 23.031], [-0.786, 1.987, 23.044], [-8.858, 4.633, 23.051], [-6.174, 1.951, 23.039], [-14.17, 4.62, 23.043], [-11.512, 1.923, 23.06], [-2.147, 3.332, 24.922], [-15.503, 0.464, 24.789], [-7.502, 3.265, 24.886], [-4.856, 0.458, 24.796], [-12.851, 3.29, 24.947], [-10.17, 0.405, 24.909], [-4.831, 3.302, 24.913], [-2.161, 0.479, 24.755], [-10.185, 3.266, 24.92], [-7.513, 0.43, 24.861], [-15.516, 3.317, 24.922], [-12.833, 0.444, 24.852]]}}], "notes_on_the_results": {"notes": ["the search could add or remove atoms at the chemical potentials given, as if from a reservoir, and the interface energy includes what that gained; had the two crystals been their only source, with pure elements left over or the alloy's proportions shifted, the same cells would give 0.70 J/m², or less if those elements reacted in turn"]}, "run_times": ["structure search with the learned potential PET-MAD, 5 runs (93 to 216 atoms): 454 to 1,171 s each on 16 vCPUs (AMD EPYC).", "r²SCAN relaxation in our DFT code (192 atoms): 527 s on 16 vCPUs (AMD EPYC).", "r²SCAN single point in our DFT code (192 atoms): 351 s on 60 vCPUs (AMD EPYC).", "r²SCAN relaxation in our DFT code (216 atoms): 269 s on 60 vCPUs (AMD EPYC).", "r²SCAN single point in our DFT code (216 atoms): 474 s on 60 vCPUs (Intel Xeon)."]}